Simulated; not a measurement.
{"formula": "HfNiB4", "space_group": "Pbam", "property": "plasma frequency and Fermi velocity", "method": {"name": "r²SCAN", "program": "The DFT code and BoltzTraP2 26.3.1", "known_error": "In our tests on 28 metals, its plasma frequencies missed the measured ones by 13% in the median and were mostly too high, most of all in the magnets Fe and FeSn, at 1.7 and 2.6 times the measured."}, "notes": ["BoltzTraP2 interpolated the bands from 3048 irreducible k-points. The sums over the Fermi surface are at 300 K, without spin–orbit coupling. The plasma frequency is Drude's, unscreened. All electrons are taken to have one mean free path λ, which isn't calculated. Correlations that make electrons heavier are left out."], "structure": {"cell": {"a": 5.757, "b": 11.171, "c": 3.252}, "sites": [["Hf", "4g", 0.1256, 0.1517, 0], ["Ni", "4g", 0.1336, 0.4114, 0], ["B", "4h", 0.0264, 0.6943, 0.5], ["B", "4h", 0.117, 0.5489, 0.5], ["B", "4h", 0.133, 0.9682, 0.5], ["B", "4h", 0.2109, 0.8132, 0.5]], "relaxed_in": "r²SCAN", "starting_structure": "a calculated one from the Alexandria database"}, "values": {"plasma_frequency_eV": 3.02, "rms_fermi_velocity_1e5_m_per_s": 3.23, "resistivity_times_mean_free_path_1e-16_ohm_m2": 19.2, "lowest_plasma_frequency_eV": 2.68, "highest_plasma_frequency_eV": 3.48, "resistivity_times_mean_free_path_along_best_axis_1e-16_ohm_m2": 15.2, "resistivity_times_mean_free_path_along_worst_axis_1e-16_ohm_m2": 22.4}, "ground_state": {"method": "r²SCAN", "program": "dft", "energy_above_hull_meV_per_atom": 49, "magnetic_order": "none"}, "notes_on_the_results": {"notes": ["The plasma frequency is 3.48 eV along c, 2.82 along a and 2.68 along b, with a root mean square of 3.02. On their own k-mesh, these sums have 0.29 states per eV and atom at the Fermi level.", "The resistivity times λ is 15.2 × 10⁻¹⁶ Ω m² along c, 21.9 along b and 22.4 along a, with a harmonic mean of 19.2."]}, "run_times": {"this_property": ["r²SCAN single point with band energies, 12 runs (24 atoms, 216 k-points): from 17 s (bands at 78 k-points) to 1.8 min (bands at 1,016 k-points) on 16 vCPUs, summing to 7.8 min.", "BoltzTraP2, band interpolation and Boltzmann transport, 5 runs (24 atoms, 8 bands): from 3 s (78 irreducible k-points) to 59 s (3,048 irreducible k-points) on 4 vCPUs (AMD EPYC), summing to 80 s.", "Together these used 2.2 vCPU-hours."]}}